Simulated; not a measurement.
{"formula": "SnGe", "space_group": "P6_3mc", "property": "surface energy and work function", "of": {"face": "(1 0 -1 0)", "termination": "SnGe, with SnGe at 1.25 Å beneath it as cut"}, "method": {"name": "r²SCAN on a slab", "program": "dft", "known_error": "In our r²SCAN tests, work functions were 0.2 eV too low on average and up to 0.7 (37 faces of 16 crystals), and five elements' mean surface energies within 21% of measurement; compounds' are untested."}, "notes": ["The surface stress is rough: in our test on one face of a metal, it went from 0.8 to 1.9 N/m with the mesh and the thickness.", "The cut breaks 6.5 Sn–Ge (2.65 Å) bonds per nm², for the two new faces together.", "The slab is bare and stoichiometric. A learned potential (PET-OMat) chose its cut and starting positions, from which r²SCAN relaxed it. A reconstruction may have been missed, and no other thickness was tried.", "The values leave out spin–orbit coupling.", "The remaining notes are on the crystal's structure and ground state.", "r²SCAN puts grey tin, the reference for Sn, about 0.1 eV per atom too far below white tin, the metal (against the real difference in Mehl et al., arXiv:2010.07168). So a metal's formation energy can be about 0.1 eV too high for each Sn atom, as our fit to measured intermetallics also finds, with a wide scatter. That changes its energy above the hull only where elemental Sn is a competing phase."], "caution": "The crystal's structure or ground state is in some doubt; see the notes after the results.", "values": {"surface_energy_J_per_m2": 0.7, "work_function_eV": 4.3, "tensile_surface_stress_averaged_over_directions_N_per_m": 0.4, "outer_atoms_move_out_from_slab_middle_A": {"Sn": -0.55, "Ge": 0.32}}, "structure": {"cell": {"a": 4.318, "c": 7.121}, "sites": [["Sn", "2b", "1/3", "2/3", 0], ["Ge", "2b", "1/3", "2/3", 0.3742]], "relaxed_in": "r²SCAN", "starting_structure": "a calculated one from the Alexandria database", "slab": {"atoms": 16, "thickness_A": 15.0, "surface_cell": {"a": 4.32, "b": 7.12, "gamma": 90.0}}}, "ground_state": {"method": "r²SCAN", "program": "dft", "energy_above_hull_meV_per_atom": 46, "magnetic_order": "none"}, "notes_on_the_results": {"notes": ["The remaining notes are on the crystal's structure and ground state.", "Another structure of this formula, one built by analogy with a form of GeSi, in space group F-43m, lies 16 meV per atom below the crystal.", "The ground state's bands, in r²SCAN, touch or overlap only slightly, and that functional can close a real gap."]}, "run_times": {"this_property": ["The learned potential PET-OMat, first guess at the structure, which DFT may not use (4 atoms): 6 s on 4 vCPUs (AMD EPYC).", "The learned potential PET-OMat, screening and relaxations of candidate slabs, 3 runs (at most 112 atoms): from 50 s (1 face) to 2.7 min (12 faces) on 16 vCPUs (AMD EPYC), summing to 5.1 min.", "r²SCAN relaxation in a fixed cell, 3 runs (cell with vacuum): from 22 s (16 atoms, 54 k-points, 5 steps) to 5.2 min (40 atoms, 25 k-points, 9 steps) on 16 vCPUs, summing to 7.2 min.", "r²SCAN relaxation in a fixed cell (8 atoms, 81 k-points, cell with vacuum, 4 steps): 22 s on 4 vCPUs (Intel Xeon).", "r²SCAN single point, 4 runs: from 42 s (16 atoms, 104 k-points, cell with vacuum) to 4.2 min (40 atoms, 49 k-points, cell with vacuum) on 16 vCPUs (Intel Xeon), summing to 8.2 min.", "r²SCAN single point, 4 runs: from 18 s (4 atoms, 1,690 k-points) to 2.6 min (4 atoms, 1,820 k-points) on 4 vCPUs (Intel Xeon), summing to 4.4 min.", "Together these used 5.8 vCPU-hours.", "These runs were for 4 cuts of its faces together."]}}